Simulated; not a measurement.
{"formula": "Fr2LiTlCl6", "space_group": "Fm-3m", "property": "electric field gradients and quadrupole couplings", "method": {"name": "r²SCAN+rVV10", "program": "dft", "known_error": "In our tests on 74 crystals, 83 quadrupole couplings of various elements lay typically 10% from the measured ones, and within 25% four times in five, though small ones can be far off."}, "notes": ["The gradients are for atoms at rest. Vzz is the tensor's principal value of largest size. A coupling is the size of eQVzz/h, for the isotope's tabulated quadrupole moment Q (Stone, IAEA, INDC(NDS)-0833, 2021).", "Spin–orbit coupling is left out, which can move the gradients at and beside Tl. In our tests it moved some heavy elements' by next to nothing, and Bi's in Bi₂Se₃ by over half.", "The remaining notes are on the crystal's structure and ground state.", "Nearly all the compounds of Fr from which the hull is built are copies of like elements' compounds, so a missing competing phase is likelier than usual.", "The gap of a halide in r²SCAN+rVV10 is typically 25 to 35% too narrow, by our tests."], "structure": {"cell": {"a": 10.416}, "sites": [["Fr", "8c", 0.25, 0.25, 0.25], ["Li", "4a", 0, 0, 0], ["Tl", "4b", 0.5, 0.5, 0.5], ["Cl", "24e", 0.2499, 0, 0]], "relaxed_in": "r²SCAN+rVV10", "starting_structure": "a guess, made by putting other elements into another crystal's structure, with its cell estimated from like compounds, by learned potentials and a fit to DFT's volumes"}, "values": {"sites": {"Fr": {"Vzz_1e21_V_per_m2": 0.0}, "Li": {"Vzz_1e21_V_per_m2": 0.0}, "Tl": {"Vzz_1e21_V_per_m2": 0.0}, "Cl": {"Vzz_1e21_V_per_m2": 14.8, "asymmetry": 0.0, "Vzz_axis": "along ⟨100⟩ (along its bonds to Li and Tl)", "isotope": "35Cl", "quadrupole_coupling_size_MHz": 29.3, "highest_NQR_line_MHz": 14.6}}}, "ground_state": {"method": "r²SCAN+rVV10", "program": "dft", "energy_above_hull_meV_per_atom": 0, "magnetic_order": "none"}, "notes_on_the_results": {"notes": ["Among the atoms of Cl, Vzz lies along 3 different directions.", "By Löwdin's projections, Cl's p orbital along the axis of Vzz holds 1.69 electrons, and the two across it 1.94 each on average. These counts move charge from anions to cations, so they compare only between sites with like neighbours, and to about 0.03 electron. In our tests such counts followed large changes of a gradient, but not always those of about 10%."]}, "run_times": {"this_property": ["r²SCAN+rVV10 single point with electric field gradients (10 atoms, 5×5×5 k-mesh): 25 s on 4 vCPUs (Intel Xeon).", "r²SCAN+rVV10 single point (10 atoms, 5×5×5 k-mesh): 29 s on 4 vCPUs (Intel Xeon).", "Together these used 3.6 vCPU-minutes."]}}